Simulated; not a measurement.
{"formula": "Ga2Te2S", "space_group": "Cc", "property": "orbital make-up of the electronic states", "method": {"name": "r²SCAN+rVV10, with Löwdin's projections of the states", "program": "our DFT code", "known_error": "In our tests on 61 crystals, our DFT code and VASP agreed within 0.05 eV on a centre and 1 point on a share nine times in ten, but another choice of orbitals often changes a share by 10 to 60% of itself, and typically moves a centre by 0.1 eV, or by 0.3 for an early metal's d and 0.7 for a metal's p."}, "notes": ["Our DFT code projects the states on free atoms' orbitals, made orthogonal by Löwdin's method, and our own script averages over energy, so counts and shares are approximate.", "A shell's centre is the mean energy of the middle 80% of its filled states, over all its element's atoms, and its marks are the means around their 10% and 90% points. Its count includes its share of the bonds, so a formally empty shell has one too.", "Energies are from the valence-band top, and states are counted down to −17 eV. A shell may have gaps between its marks, so its centre is a mean and needn't be a level. Weight in a distant band can pull a mark far out, and the centre too.", "The shares of the highest filled and the lowest empty state are means over any states that are degenerate with them. Those within 0.3 eV can differ, since a flatter band nearby can outweigh that state.", "The rest of the states lies in shells that aren't named, such as most elements' outer s, or in no orbital, as between the atoms.", "These states are calculated without spin–orbit coupling, which would split Te 5p.", "The remaining notes are on the crystal's structure and ground state.", "Without spin–orbit coupling, a narrow gap in r²SCAN+rVV10 of a compound of Sb, Te, Hg or Tl can be too wide as well as too narrow."], "values": {"filled_shells": {"Ga 4s": {"electrons_per_atom": 1.1, "centre_eV": -7.79, "lower_mark_eV": -13.2, "upper_mark_eV": -4.4}, "Ga 4p": {"electrons_per_atom": 1.8, "centre_eV": null, "lower_mark_eV": null, "upper_mark_eV": -2.1}, "Te 5s": {"electrons_per_atom": 1.7, "centre_eV": -11.32, "lower_mark_eV": -12.6, "upper_mark_eV": -5.8}, "Te 5p": {"electrons_per_atom": 4.2, "centre_eV": -2.94, "lower_mark_eV": -6.2, "upper_mark_eV": -0.9}, "S 3p": {"electrons_per_atom": 4.5, "centre_eV": -4.21, "lower_mark_eV": -7.3, "upper_mark_eV": -2.1}}, "shares_within_0.3_eV_of_the_valence_band_top_percent": {"Te 5p": 83, "Ga 4p": 6, "S 3p": 6, "Ga 4s": 2, "Te 5s": 1, "the rest": 2}, "shares_within_0.3_eV_of_the_conduction_band_bottom_percent": {"Ga 4s": 31, "Te 5p": 26, "Ga 4p": 19, "S 3p": 7, "Te 5s": 2, "the rest": 14}, "shares_of_the_highest_filled_state_percent": {"Te 5p": 83, "S 3p": 6, "Ga 4p": 5, "Ga 4s": 2, "Te 5s": 1, "the rest": 3}, "shares_of_the_lowest_empty_state_percent": {"Ga 4s": 42, "Te 5p": 23, "Ga 4p": 12, "Te 5s": 5, "S 3p": 4, "the rest": 14}}, "structure": {"cell": {"a": 12.154, "b": 6.879, "c": 7.505, "beta": 119.36}, "sites": [["Ga", "4a", 0, 0.0783, 0], ["Ga", "4a", 0.1486, 0.4117, 0.468], ["Te", "4a", 0.2884, 0.373, 0.8697], ["Te", "4a", 0.4371, 0.086, 0.3419], ["S", "4a", 0.1157, 0.0832, 0.3632]], "relaxed_in": "r²SCAN+rVV10", "starting_structure": "a calculated one from the Open Quantum Materials Database"}, "ground_state": {"method": "r²SCAN+rVV10", "program": "our DFT code", "energy_above_hull_meV_per_atom": 67, "magnetic_order": "none"}, "notes_on_the_results": {"notes": ["Part of Ga 4p lies far down, among the s bands, which pull its lower mark down to −13.1 eV, and can pull its centre too, which comes out at −5.83 eV, so neither is given as a value.", "The remaining notes are on the crystal's structure and ground state.", "Another structure of this formula, one from OQMD in space group Cc too but with its atoms arranged differently, lies 35 meV per atom below the crystal."]}, "run_times": {"this_property": ["Our DFT code, r²SCAN+rVV10 single point with density of states (10 atoms, 180 k-points, 1,089-point k-mesh for the density of states): 1.9 min on 16 vCPUs (Intel Xeon)."]}}